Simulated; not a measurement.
{"formula": "YIrZn2", "space_group": "Pnma", "property": "Mössbauer parameters", "of": {"nucleus": "193Ir"}, "method": {"name": "r²SCAN", "program": "dft", "known_error": "These runs use's own PAW data, which differ from the ground state's."}, "notes": ["Spin–orbit coupling is left out, which can move the gradients at and beside Ir. In our tests it moved some heavy elements' by next to nothing, and Bi's in Bi₂Se₃ by over half."], "structure": {"cell": {"a": 7.486, "b": 7.219, "c": 5.424}, "sites": [["Y", "4c", 0.0465, 0.25, 0.1034], ["Ir", "4c", 0.3691, 0.25, 0.8507], ["Zn", "8d", 0.1591, 0.0538, 0.5892]], "relaxed_in": "r²SCAN", "starting_structure": "a calculated one from the Alexandria database"}, "values": {"sites": {"Ir": {"isomer_shift_mm_per_s": 0.9, "quadrupole_splitting_mm_per_s": 5.46, "Vzz_1e21_V_per_m2": 35.0, "asymmetry": 0.26, "Vzz_axis": "at 85° to its shortest bond (to Zn)"}}}, "ground_state": {"method": "r²SCAN", "program": "dft", "energy_above_hull_meV_per_atom": 36, "magnetic_order": "none"}, "notes_on_the_results": {"notes": ["The parameters are for atoms at rest. Velocities are for the γ ray of 73 keV. The splitting has the sign of eQVzz, for the ground level's tabulated quadrupole moment Q of +751 mb (Stone, IAEA, INDC(NDS)-0833, 2021).", "By Löwdin's projections in the DFT code, Ir's d orbitals hold 8.46 electrons, and dxy + dx²−y² − (dxz + dyz)/2 − dz² is +0.03, with z along the axis of Vzz. These counts move charge from anions to cations, so they compare only between sites with like neighbours, and to about 0.03 electron. A positive imbalance makes Vzz more positive, but uneven p orbitals, which aren't counted, often outweigh it.", "The isomer shift is against Ir metal, from the density at the nucleus by a straight line that is fitted to the measured shifts of 7 sites. So few sites make the known error itself unsure, and five of them are complex ions, which we calculated in salts of our own choice."]}, "run_times": {"this_property": ["r²SCAN single point with electric field gradients (16 atoms, 648 k-points): 2.0 min on 4 vCPUs (Intel Xeon).", "r²SCAN single point with electric field gradients on a coarser k-mesh as a check (16 atoms, 300 k-points): 1.8 min on 4 vCPUs (Intel Xeon).", "r²SCAN single point (16 atoms, 300 k-points): 27 s on 16 vCPUs (Intel Xeon).", "Together these used 23 vCPU-minutes."]}}